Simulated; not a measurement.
{"formula": "ZnSiF6·6H2O", "space_group": "R-3", "property": "band gap", "method": {"name": "HSE06, without phonons or spin–orbit coupling, but for the values that name the coupling", "program": "dft", "known_error": "In our tests on crystals of molecules or rare-gas atoms, HSE06's gap was 2 to 4.6 eV narrower than our G₀W₀'s and 3.8 narrower than one measured band gap, though 0.3 above one edge of absorption."}, "notes": ["Coordinates of k are in the reciprocal axes of the conventional cell."], "caution": "The crystal's structure or ground state is in some doubt; see the notes after the results.", "structure": {"cell": {"a": 9.125, "c": 9.337}, "sites": [["Zn", "3a", 0, 0, 0], ["H", "18f", 0.0336, 0.1943, 0.7759], ["H", "18f", 0.0351, 0.5588, 0.791], ["Si", "3b", 0, 0, 0.5], ["O", "18f", 0.0035, 0.8138, 0.1255], ["F", "18f", 0.1188, 0.1711, 0.6045]], "relaxed_in": "r²SCAN+rVV10", "starting_structure": "a calculated one from the Materials Project"}, "values": {"band_gap_eV": 7.4, "gap_type": "indirect", "valence_top_at": "zone-boundary point k = (0, 1, 0.5)", "conduction_bottom_at": "Γ", "least_direct_gap_eV": 7.72, "least_direct_gap_at": "Γ", "band_gap_with_spin_orbit_eV": 7.39}, "ground_state": {"method": "r²SCAN+rVV10", "program": "dft", "energy_above_hull_meV_per_atom": 0, "band_gap_eV": 5.76, "magnetic_order": "none"}, "notes_on_the_results": {"notes": ["The gap with spin–orbit coupling is HSE06's, less the 0.01 eV that the coupling takes from the gap in r²SCAN on this structure.", "The remaining notes are on the crystal's structure and ground state.", "The crystal's relaxation moved far from the starting structure."]}, "run_times": {"this_property": ["HSE06 single point with band energies (26 atoms, 3×3×3 k-mesh, bands at 3 k-points): 18 s on 16 vCPUs (Intel Xeon).", "r²SCAN single point (26 atoms, 54 k-points): 10 s on 4 vCPUs (Intel Xeon).", "r²SCAN single point (26 atoms, 160 k-points): 8 s on 16 vCPUs (Intel Xeon).", "r²SCAN single point with band energies (26 atoms, 54 k-points, bands at 62 k-points): 6 s on 16 vCPUs (Intel Xeon).", "r²SCAN single point with band energies (26 atoms, 54 k-points, bands at 6 k-points): 12 s on 4 vCPUs (Intel Xeon).", "r²SCAN+SOC single point with band energies (26 atoms, 54 k-points, with a search for the band edges over many further k-points): 12 s on 16 vCPUs (Intel Xeon).", "Together these used 13 vCPU-minutes.", "Of these, the runs added for a study of the band edges with spin–orbit coupling (methods run: r²SCAN, r²SCAN+SOC) used 8.4 vCPU-minutes.", "A calculation may also rest on runs that weren't added for it."]}}